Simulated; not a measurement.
{"material": "amorphous Hf₄₀Si₃₄Al₂₆ oxynitride with 50% N", "nominal_atomic_percent": {"Al": 10.42, "Hf": 16.03, "N": 29.97, "O": 29.97, "Si": 13.62}, "how_its_cells_were_made": "The learned potential PET-MAD-S 1.6 cooled 6 melts of about 101 atoms (starting temperature 4200 to 4500 K) at 93 to 99 K/ps, with its pressure corrected to DFT's, to 45% of their starting temperature, and then to 300 K in a few ps. VASP, in r²SCAN+rVV10 without spin, then relaxed each glass's atoms and volume at 0 K. Springs kept the hot anions from pairing. So fast a quench leaves more disorder than a real glass has, and the composition may really crystallise or unmix.", "cell": "Number 3 of 6. One cell's values scatter about the glass's.", "atoms_in_the_cell": {"Al": 11, "Hf": 17, "N": 31, "O": 32, "Si": 14}, "structure": {"method": "A learned potential's quench, last relaxed in r²SCAN+rVV10 by our DFT code.", "cubic_cell_side_angstrom": 10.708, "positions_angstrom": {"Al": [[2.88, 5.41, 6.24], [6.35, 2.44, 4.74], [2.54, 3.86, 0.26], [5.66, 4.86, 3.37], [9.16, 3.22, 5.6], [10.02, 5.51, 0.31], [3.96, 5.97, 9.13], [10.11, 6.47, 3.95], [1.46, 7.8, 5.53], [2.63, 6.06, 3.32], [7.77, 2.94, 1.9]], "Hf": [[9.08, 8.76, 2.04], [10.59, 3.73, 2.69], [5.74, 4.2, 7.12], [5.01, 2.12, 1.49], [1.03, 6.52, 8.72], [3.45, 1.6, 9.01], [6.58, 2.3, 9.47], [10.27, 1.16, 4.12], [9.06, 7.75, 6.89], [1.18, 2.92, 6.7], [5.14, 7.65, 1.24], [5.11, 7.61, 5.16], [7.4, 10.21, 5.71], [10.62, 2.92, 9.52], [6.27, 9.81, 9.55], [3.81, 10.36, 3.79], [2.04, 10.23, 6.68]], "N": [[6.05, 10.63, 7.58], [2.99, 6.77, 5.03], [6.26, 3.14, 3.06], [4.92, 3.02, 8.52], [9.03, 9.78, 6.78], [9.94, 4.93, 9.31], [6.18, 5.86, 4.84], [6.29, 5.85, 1.89], [8.78, 7.01, 0.5], [3.49, 1.9, 3.36], [5.34, 6.22, 10.24], [0.79, 1.94, 2.65], [8.59, 7.09, 3.09], [1.87, 9.47, 4.67], [10.02, 7.59, 8.66], [3.38, 1.13, 6.85], [0.52, 0.88, 6.23], [6.77, 9.12, 1.09], [4.92, 3.27, 5.54], [10.44, 7.3, 5.48], [3.12, 7.0, 1.79], [6.56, 3.44, 0.4], [8.92, 4.6, 1.61], [0.57, 8.05, 2.39], [8.64, 1.38, 5.7], [9.5, 9.55, 0.0], [1.68, 2.57, 8.7], [2.92, 2.01, 0.61], [8.08, 5.79, 6.99], [2.35, 10.41, 2.34], [9.93, 3.4, 7.31]], "O": [[7.64, 10.1, 3.45], [7.4, 3.66, 5.68], [2.98, 7.45, 8.98], [1.87, 8.83, 0.11], [4.2, 9.57, 5.85], [0.73, 3.96, 0.67], [2.81, 10.22, 8.8], [1.57, 8.34, 7.21], [4.3, 5.65, 7.35], [5.67, 0.75, 5.08], [4.51, 8.93, 10.35], [6.89, 8.29, 5.9], [10.29, 10.12, 3.18], [7.56, 8.4, 9.06], [0.06, 3.11, 4.83], [9.94, 0.89, 8.58], [9.08, 4.96, 4.57], [8.97, 2.44, 3.19], [1.45, 5.26, 7.21], [0.8, 6.54, 0.16], [0.87, 5.45, 3.3], [3.84, 4.66, 3.48], [7.18, 1.21, 1.5], [7.54, 3.7, 8.37], [4.92, 8.47, 3.43], [4.23, 4.15, 1.0], [2.61, 5.03, 9.67], [5.16, 0.18, 2.36], [9.66, 1.73, 0.16], [7.7, 0.54, 9.64], [2.48, 3.84, 5.4], [5.17, 0.96, 10.27]], "Si": [[5.64, 4.91, 0.52], [8.9, 4.61, 7.99], [9.27, 0.37, 10.07], [3.01, 8.91, 9.72], [8.06, 6.11, 1.82], [7.69, 5.36, 5.38], [3.67, 3.24, 4.42], [1.14, 9.48, 3.12], [4.82, 0.32, 6.53], [6.73, 10.46, 2.11], [8.96, 8.12, 9.89], [9.68, 0.6, 6.92], [2.26, 1.41, 2.09], [1.63, 7.56, 1.16]]}}, "density": {"method": "The volume that VASP's r²SCAN+rVV10 gave after the learned potential's quench.", "known_error": "It was 4% from the measured density (root mean square) in 45 oxide glasses and dense films.", "g_per_cm3": 6.32}, "thermal_conductivity": {"method": "Calculated by the harmonic theory of Allen and Feldman, in r²SCAN+rVV10 without spin, by our plane-wave PAW DFT code. That relaxed the cell's atoms again at its volume, to 0.003 eV/Å, and found its force constants by perturbation theory, at 500 eV and Γ. They were interpolated to 4×4×4 wavevectors, with the long-ranged forces of the Born charges. A mode's diffusivity sums its couplings to the others by the heat flux, and we gave that sum's delta function a Gaussian's standard deviation of 1.4 meV, which is four spacings of the lower half of the modes. The modes have Bose–Einstein statistics, and the structure is frozen at every temperature. Anharmonicity, the long free paths of sound waves, any electrons' heat and a film's interfaces are left out.", "known_error": "It usually reads low, and it failed its check on films. For about 55 bulk oxide glasses at room temperature, it gave a median 0.8 of the measured value, and 0.65 to 1.1 for eight in ten. About a quarter of those were measured as diffusivities, which we multiplied by our own heat capacities. For 19 oxide and nitride films the median was 0.8 too, but that range was 0.5 to 1.6, and it predicted the changes between one laboratory's films no better than assuming none. In–Zn and In–Ga–Zn oxides read 0.45 to 0.75, and no oxide of Hf or Zr could be checked. Other temperatures are nearly unchecked, and the cold values can be much lower still, as Si₃N₄'s was at 100 K.", "at_300_k_w_per_m_k": 0.812, "along_x_y_and_z_at_300_k_w_per_m_k": [0.788, 0.793, 0.856], "by_temperature_w_per_m_k": {"100 K": 0.341, "150 K": 0.505, "200 K": 0.636, "250 K": 0.736, "300 K": 0.812, "400 K": 0.913, "500 K": 0.974, "600 K": 1.01}}, "dielectric_response": {"method": "Perturbation theory in r²SCAN+rVV10 by our DFT code, on a shifted 2×2×2 mesh, with the ions' part from the harmonic modes at Γ. One soft mode can dominate that part in a cell.", "known_error": "These weren't themselves checked against measurements. In 356 oxide cells both constants were a median 2% above those of a method in VASP, whose static constant erred by about 25% against measured oxides. That one was 1.6 to 1.8 times too high for five of nine films with much La or Zr, and only 0.4 to 0.6 of the four highest measured constants, those of Nb₂O₅, SrTa₂O₆, LaLuO₃ and a bismuth borate.", "electronic_dielectric_constant": 4.54, "static_dielectric_constant": 16.8, "mean_born_charges_e": {"Al": 2.9, "Hf": 4.67, "N": -2.73, "O": -2.29, "Si": 3.34}}, "run_times": ["r²SCAN+rVV10 relaxation, perturbation theory with a field and Allen–Feldman sums in our DFT code (105 atoms): 705 s on 16 vCPUs (AMD EPYC)."]}